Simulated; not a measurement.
{"formula": "Nb2MoFe", "space_group": "P4/mmm", "property": "optical response and colour of a metal", "method": {"name": "r²SCAN", "program": "dft", "known_error": "In our tests on 21 metals, its reflectance near 633 nm missed the measured one by 4 percentage points in the median, but by 19 to 28 in copper, TiN and AuAl₂, and in an earlier test by 38 in VN."}, "notes": ["The spectrum is that of independent particles, without local fields or spin–orbit coupling. The free electrons' damping isn't calculated, but taken as 0.1 eV. The transitions between bands are smeared by 0.1 eV, and their lifetimes, which would smooth peaks and dips, are left out.", "A reflectance is a flat surface's at normal incidence, and the colour is that of its mirror reflection in daylight. They and ε are means over polarisations. The film is free-standing and has that mean ε, and the sunlight is AM1.5G. The sphere is far smaller than the wavelength, and a value for a range is a mean over photon energy.", "These are the figures of the magnetic order that is given, and can change much with that order. The plasma energy and colour can be far off if the moments are false.", "The lowest plasmon is taken as the first energy at which ε₁ rises through zero with an ε₂ under 2, or under 5 if that zero is sharp. The strongest peak of energy loss can lie far higher. Over 8 eV ε₁ often grazes zero, so the plasmon can be many eV wide, and another zero could have counted. Its energy hasn't been tested against measurement.", "The remaining notes are on the crystal's structure and ground state.", "r²SCAN puts the magnetic metals Cr, Fe and Co too low in energy beside many of their compounds, so one that has been made can seem unstable, most of all where that element is among its competing phases.", "r²SCAN can give a metal moments that are too large, or that the real one lacks, and can choose the wrong order."], "structure": {"cell": {"a": 3.194, "c": 6.196}, "sites": [["Nb", "2g", 0, 0, 0.2545], ["Mo", "1c", 0.5, 0.5, 0], ["Fe", "1d", 0.5, 0.5, 0.5]], "relaxed_in": "r²SCAN", "starting_structure": "a calculated one from the Alexandria database"}, "values": {"unscreened_plasma_energy_of_free_electrons_eV": 6.0, "polarisation_of_plasmon_and_onset": "none, as they are those of the mean ε", "lowest_plasmon_eV": 11.96, "interband_onset_eV": null, "reflectance_percent": {"450 nm": 59, "550 nm": 59, "633 nm": 58, "650 nm": 57}, "permittivity_at_633_nm": {"ε1": 4.7, "ε2": 30}, "interband_ε2": {"0.5 eV": 59, "0.75 eV": 45, "1 eV": 40, "1.25 eV": 35, "1.5 eV": 28, "2 eV": 30, "3 eV": 22, "5 eV": 16}, "colour_CIELAB": {"L*": 81, "a*": -1, "b*": 0, "C*": 1}, "sunlight_absorbed_by_an_opaque_piece_percent": 37, "daylight_through_a_10_nm_film_percent": 14, "width_of_hyperbolic_range_eV": 0.0, "absorption_of_a_small_sphere_in_water_um2_per_um3": {"400 to 700 nm": 9.6, "700 to 1350 nm": 4.3}, "mean_interband_ε2_from_800_to_2500_nm": 40}, "ground_state": {"method": "r²SCAN", "program": "dft", "energy_above_hull_meV_per_atom": 64, "magnetic_order": "ferromagnetic"}, "notes_on_the_results": {"notes": ["The mean ε₁ first rises through zero at 1.58 eV, but with an ε₂ of 28 that is too damped to count as a plasmon. The lowest zero that is sharp, or has little loss, is the plasmon at 11.96 eV.", "The mean ε₂ of the transitions between bands is already over 1 at 0.3 eV, the lowest energy that is looked at, so no onset is given. A clear window, in which it stays under 1 just above the plasmon, is looked for only where the plasmon lies under 5 eV.", "The absorption of a small sphere of it in water has no strong, clear peak between 0.5 and 5 eV, but rises to 30 μm² per μm³ by 5 eV. The sphere's plasmon needs ε₁ near −3.5 and a small ε₂.", "From 2.37 eV to 2.52 eV, ε₁ is negative for one polarisation and positive for another. But to count as hyperbolic it has to be larger in size than ε₂ in both, and no such range is 0.05 eV wide. Within that stretch it comes nearest at 2.45 eV, where ε is −1.6 + 30i across c and 1.7 + 30i along c."]}, "run_times": {"this_property": ["r²SCAN single point with independent-particle optics (4 atoms, 3,388 k-points, 847-point k-mesh for the optics, 70 bands, k·p interpolation between the k-points, spin-polarised): 61 s on 4 vCPUs (AMD EPYC)."]}}